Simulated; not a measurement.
{"material": "amorphous Si₀.₈La₀.₂O₁.₉ on monolayer MoTe₂", "family": "amorphous insulators on monolayer channels", "design": {"channel": "MoTe2", "host": "Si", "guest": "La", "share": 0.2, "nitrogen": 0}, "what": "one periodic stack of amorphous Si₀.₈La₀.₂O₁.₉ and monolayer MoTe₂, with two interfaces", "formula": "La10Mo12H8O99Si40Te24", "method": "A stack is periodic, with one perfect trigonal prismatic sheet of 12 formula units between the two faces of a film of the insulator. The film was melted and quenched alone by the learned potential PET-MAD, with every mass set to 25 u, and four hydrogens on each face, which extra anions balance (two H₂O in an oxide). Restraints kept it within 21 Å, the anions apart, and each hydrogen on an anion near its face. That potential, with D3's dispersion, laid the sheet on the film and set the stack's height. Then r²SCAN+rVV10 relaxed its atoms for up to about eight steps at Γ, and r²SCAN at one other k-point lined up the sheet and the film's middle by the potentials at their atoms. The insulator's edges are medians over 6 cells of the glass alone, which PET-MAD quenched and r²SCAN relaxed. They are from PBE0 with 1/ε∞ of exact exchange, in one snapshot of PET-MAD's zero-point and 300 K vibrations. The sheet is cut from the 2H crystal, as r²SCAN+rVV10 relaxes that. Its edges are the free sheet's in HSE06, each moved as spin–orbit coupling moves r²SCAN's. The code is our DFT code, but for the crystal, the spin–orbit shifts and the glass's ε∞, which are VASP's.", "check_against_measurements": {"summary": "This method failed its check, against 20 barriers for holes by photoemission on MoS₂ and WS₂ of one or more layers. A change of insulator was 1.31 eV off (root mean square), where 0.5 was allowed and predicting no change gives 1.28. The values were 1.0 eV off, and the worst, one each of TiO₂ and ZnO, 2.5 eV. Three changes of channel on silica were 0.95 eV off, against 0.57. Six conduction edges by internal photoemission were from 0.4 eV too low to 1.4 eV too high. These figures are from before hydrogen was tethered to the anions in the melt. The channel's gap, which the barrier for electrons subtracts, is unchecked, as are the density, the permittivity and the bonds.", "properties": {}}, "caveats": ["The barriers rest on the dipoles of the film's faces, which the potential and the assumed amount of hydrogen set, and the standard errors leave that out. The potential feels no long-range field, and nothing keeps a film unpolarised. So a stack's barriers are for the film's middle, between faces whose own can differ by 2 eV. An insulator that is grown on a sheet may meet it quite differently, and its screening of the sheet's gap isn't included.", "A stack has a gap if r²SCAN gives it over 0.3 eV at its one k-point. The others are averaged in, and the mean is unsound if they are the majority.", "By our own rule, a cell is partly crystallised if its cations' strongest Bragg peak is over half a perfect crystal's. Glassy ones have 0.15 to 0.4 of it, and some lie between.", "The hybrid's gaps of these glasses can miss those of real films by about 2 eV either way. Silica's is 9.9 eV against a measured 8.9 (Afanas'ev and Stesmans, 2000).", "The quick quench leaves defects in some films, such as molecules of water, or silicon with under four anions."], "against_photoemission": "This very pair wasn't compared. In the check's SiO₂ on multilayer MoTe₂, the insulator's conduction edge over the channel's valence edge is 0.28 eV below one group's measured value. This design may miss by another amount.", "this_stack": {"electron_barrier_ev": 1.998, "hole_barrier_ev": 4.796, "r2scan_gap_at_one_k_point_ev": 1.5}, "mean_of_all_stacks": {"electron_barrier_ev": 2.299, "hole_barrier_ev": 4.497, "percent_with_a_gap": 100.0}, "partly_crystallised": false, "strongest_bragg_peak_of_the_cations": 0.156, "closest_pair_across_without_hydrogen": {"atoms": "Te–O", "angstrom": 3.16}, "hydrogens_on_no_anion": 0, "oxygens_with_two_or_more_hydrogens": 0, "silicons_with_under_four_anions": 0, "quench_ps": 14.1, "structure_from_learned_potential": {"lattice_angstrom": [[12.271, 0.0, 0.0], [-6.135, 10.627, 0.0], [0.0, 0.0, 28.158]], "sites_fractional": [["Mo", 0.1805, 0.6699, 0.0616], ["Te", 0.8466, 0.3383, 0.9971], ["Te", 0.8454, 0.3366, 0.1252], ["Mo", 0.3467, 0.0052, 0.0603], ["Te", 0.0131, 0.6697, 0.9988], ["Te", 0.013, 0.6722, 0.1244], ["Mo", 0.1796, 0.1717, 0.0595], ["Te", 0.8466, 0.8375, 0.9945], ["Te", 0.8437, 0.8383, 0.122], ["Mo", 0.3471, 0.505, 0.0597], ["Te", 0.0137, 0.1736, 0.996], ["Te", 0.0116, 0.169, 0.123], ["Mo", 0.5137, 0.8382, 0.0597], ["Te", 0.1788, 0.5032, 0.9974], ["Te", 0.1808, 0.5027, 0.125], ["Mo", 0.5148, 0.3379, 0.0592], ["Te", 0.18, 0.0045, 0.9962], ["Te", 0.18, 0.0063, 0.1237], ["Mo", 0.6793, 0.6709, 0.0586], ["Te", 0.3469, 0.3381, 0.9958], ["Te", 0.3488, 0.3382, 0.1224], ["Mo", 0.8455, 0.0047, 0.0585], ["Te", 0.5128, 0.6715, 0.9945], ["Te", 0.514, 0.6715, 0.1231], ["Mo", 0.6796, 0.171, 0.0602], ["Te", 0.345, 0.8368, 0.9971], ["Te", 0.348, 0.8389, 0.1241], ["Mo", 0.8454, 0.5033, 0.0613], ["Te", 0.5131, 0.1699, 0.9961], ["Te", 0.5134, 0.172, 0.1242], ["Mo", 0.0127, 0.8393, 0.0601], ["Te", 0.6817, 0.5039, 0.9958], ["Te", 0.6783, 0.5049, 0.1236], ["Mo", 0.0127, 0.3378, 0.061], ["Te", 0.6786, 0.0047, 0.9952], ["Te", 0.6804, 0.0046, 0.1236], ["Si", 0.3977, 0.0028, 0.6094], ["O", 0.9771, 0.6637, 0.4461], ["Si", 0.1002, 0.2924, 0.2505], ["O", 0.6794, 0.8391, 0.5532], ["O", 0.1049, 0.3337, 0.6378], ["Si", 0.0898, 0.5833, 0.6657], ["O", 0.2252, 0.5322, 0.8395], ["O", 0.0966, 0.1855, 0.476], ["O", 0.0286, 0.925, 0.2997], ["Si", 0.1098, 0.5406, 0.8623], ["O", 0.7579, 0.4264, 0.8395], ["Si", 0.3179, 0.1278, 0.4649], ["O", 0.5185, 0.6579, 0.4021], ["Si", 0.1413, 0.8568, 0.671], ["O", 0.6778, 0.4463, 0.5092], ["O", 0.8293, 0.2359, 0.767], ["O", 0.2888, 0.405, 0.4482], ["Si", 0.0009, 0.6978, 0.8318], ["O", 0.8981, 0.4544, 0.4944], ["O", 0.3238, 0.1895, 0.2656], ["La", 0.5308, 0.8854, 0.5305], ["O", 0.0838, 0.5294, 0.6122], ["O", 0.4133, 0.0854, 0.4439], ["O", 0.9857, 0.4712, 0.6993], ["Si", 0.1052, 0.3224, 0.3464], ["Si", 0.0407, 0.9848, 0.6093], ["O", 0.0482, 0.9081, 0.6543], ["Si", 0.1999, 0.9345, 0.5356], ["O", 0.1727, 0.65, 0.902], ["O", 0.7256, 0.2561, 0.534], ["Si", 0.8149, 0.6332, 0.3304], ["O", 0.2948, 0.8933, 0.2918], ["Si", 0.307, 0.697, 0.7294], ["O", 0.9632, 0.4551, 0.4041], ["O", 0.5503, 0.5615, 0.5246], ["O", 0.9729, 0.1524, 0.2485], ["O", 0.3067, 0.8325, 0.4532], ["O", 0.8944, 0.9968, 0.5096], ["O", 0.869, 0.6469, 0.8028], ["Si", 0.554, 0.1996, 0.6813], ["O", 0.8218, 0.0268, 0.8031], ["O", 0.2377, 0.6374, 0.6799], ["Si", 0.6566, 0.6784, 0.4011], ["O", 0.0703, 0.1068, 0.7915], ["Si", 0.2848, 0.4906, 0.7972], ["O", 0.1614, 0.2845, 0.3014], ["O", 0.4115, 0.4892, 0.8124], ["O", 0.2077, 0.7192, 0.7603], ["O", 0.7017, 0.6342, 0.449], ["O", 0.9319, 0.743, 0.3625], ["O", 0.9363, 0.3097, 0.5811], ["O", 0.0036, 0.9673, 0.3899], ["La", 0.4342, 0.1061, 0.295], ["O", 0.7029, 0.6198, 0.8699], ["O", 0.0922, 0.1969, 0.7053], ["O", 0.1923, 0.4715, 0.3552], ["O", 0.9844, 0.7178, 0.8878], ["O", 0.0105, 0.3974, 0.8801], ["Si", 0.8328, 0.2194, 0.5423], ["O", 0.1626, 0.7877, 0.5278], ["O", 0.4345, 0.8329, 0.7253], ["O", 0.7359, 0.0634, 0.2656], ["Si", 0.8098, 0.9612, 0.5594], ["O", 0.1761, 0.9012, 0.7257], ["La", 0.7876, 0.2316, 0.3933], ["O", 0.8958, 0.2129, 0.4919], ["O", 0.6873, 0.6133, 0.3565], ["Si", 0.0886, 0.4093, 0.5909], ["Si", 0.7326, 0.541, 0.8322], ["O", 0.9627, 0.2946, 0.3395], ["O", 0.6123, 0.6962, 0.7826], ["O", 0.7761, 0.0564, 0.7101], ["O", 0.1343, 0.136, 0.6171], ["O", 0.0685, 0.7049, 0.6652], ["Si", 0.7438, 0.3661, 0.4939], ["O", 0.9131, 0.9189, 0.8516], ["La", 0.0203, 0.5085, 0.3184], ["Si", 0.8521, 0.0412, 0.2744], ["Si", 0.9175, 0.8443, 0.2605], ["Si", 0.9463, 0.1193, 0.475], ["Si", 0.4818, 0.9679, 0.7519], ["O", 0.7633, 0.833, 0.3993], ["O", 0.8127, 0.6922, 0.5279], ["O", 0.8769, 0.0712, 0.4233], ["O", 0.4762, 0.4824, 0.7244], ["Si", 0.988, 0.5399, 0.4506], ["La", 0.3141, 0.6073, 0.4097], ["O", 0.4737, 0.9332, 0.5993], ["O", 0.9939, 0.8451, 0.2132], ["Si", 0.2189, 0.8541, 0.7718], ["O", 0.1838, 0.4221, 0.5518], ["Si", 0.2003, 0.2606, 0.433], ["O", 0.8262, 0.7034, 0.2794], ["O", 0.1945, 0.9913, 0.4838], ["O", 0.7768, 0.0783, 0.5659], ["Si", 0.9549, 0.0552, 0.83], ["O", 0.317, 0.3267, 0.661], ["O", 0.5543, 0.9782, 0.4521], ["O", 0.6103, 0.009, 0.7815], ["O", 0.6969, 0.2996, 0.4438], ["O", 0.109, 0.2397, 0.3895], ["Si", 0.7594, 0.0815, 0.7647], ["O", 0.2991, 0.2451, 0.7481], ["Si", 0.4015, 0.3367, 0.7082], ["La", 0.9381, 0.8051, 0.4702], ["O", 0.2101, 0.7002, 0.3564], ["O", 0.3365, 0.0157, 0.5588], ["La", 0.3565, 0.4046, 0.5287], ["Si", 0.6824, 0.5829, 0.506], ["O", 0.8376, 0.5185, 0.3243], ["La", 0.8269, 0.4177, 0.7639], ["O", 0.2717, 0.9239, 0.642], ["Si", 0.165, 0.2478, 0.6545], ["O", 0.9887, 0.1559, 0.8723], ["O", 0.9024, 0.9667, 0.6015], ["O", 0.1181, 0.8281, 0.8131], ["O", 0.4994, 0.289, 0.6995], ["O", 0.0684, 0.4034, 0.2495], ["O", 0.3616, 0.2298, 0.5061], ["O", 0.3385, 0.7068, 0.5191], ["Si", 0.4267, 0.9631, 0.4314], ["O", 0.5824, 0.1469, 0.2403], ["Si", 0.535, 0.5467, 0.7761], ["O", 0.4028, 0.9375, 0.374], ["O", 0.2696, 0.1802, 0.4212], ["Si", 0.2329, 0.7286, 0.4956], ["O", 0.2, 0.2982, 0.211], ["O", 0.0289, 0.5797, 0.8262], ["O", 0.1749, 0.3535, 0.779], ["Si", 0.8724, 0.9716, 0.3833], ["La", 0.8722, 0.2407, 0.674], ["La", 0.7031, 0.7955, 0.8496], ["O", 0.828, 0.3158, 0.2572], ["O", 0.8591, 0.0221, 0.3325], ["Si", 0.7054, 0.18, 0.2709], ["O", 0.4887, 0.1444, 0.6301], ["Si", 0.0419, 0.886, 0.3533], ["O", 0.5051, 0.0767, 0.715], ["O", 0.1761, 0.904, 0.3672], ["O", 0.0837, 0.9354, 0.5632], ["O", 0.834, 0.9111, 0.2514], ["O", 0.6656, 0.1835, 0.3265], ["Si", 0.2661, 0.847, 0.3456], ["O", 0.3295, 0.594, 0.7555], ["O", 0.1371, 0.596, 0.4687], ["O", 0.7057, 0.2816, 0.685], ["Si", 0.159, 0.2232, 0.758], ["O", 0.6279, 0.4901, 0.7886], ["O", 0.3649, 0.9487, 0.7861], ["H", 0.2515, 0.2635, 0.2231], ["H", 0.082, 0.8773, 0.2196], ["H", 0.9103, 0.3267, 0.2472], ["H", 0.2667, 0.2022, 0.2855], ["H", 0.1222, 0.6859, 0.9126], ["H", 0.9725, 0.789, 0.8938], ["H", 0.9301, 0.3837, 0.8913], ["H", 0.9999, 0.2394, 0.8687]]}, "structure_after_r2scan": {"lattice_angstrom": [[12.271, 0.0, 0.0], [-6.135, 10.627, 0.0], [0.0, 0.0, 28.158]], "sites_fractional": [["Mo", 0.1787, 0.6245, 0.0559], ["Te", 0.844, 0.2913, 0.9926], ["Te", 0.843, 0.2888, 0.1199], ["Mo", 0.3448, 0.9589, 0.055], ["Te", 0.0076, 0.6227, 0.9951], ["Te", 0.0103, 0.6254, 0.1197], ["Mo", 0.1778, 0.1244, 0.055], ["Te", 0.8431, 0.7922, 0.9913], ["Te", 0.8396, 0.79, 0.1182], ["Mo", 0.343, 0.4587, 0.0545], ["Te", 0.0117, 0.1259, 0.9916], ["Te", 0.0107, 0.1236, 0.1191], ["Mo", 0.5131, 0.7929, 0.0552], ["Te", 0.1765, 0.4585, 0.9911], ["Te", 0.1789, 0.4595, 0.1197], ["Mo", 0.5127, 0.2922, 0.0543], ["Te", 0.1771, 0.9576, 0.9912], ["Te", 0.1794, 0.9597, 0.1188], ["Mo", 0.6762, 0.6221, 0.0542], ["Te", 0.3441, 0.2915, 0.9909], ["Te", 0.3464, 0.2924, 0.1176], ["Mo", 0.8428, 0.9589, 0.0548], ["Te", 0.511, 0.6257, 0.9906], ["Te", 0.5107, 0.624, 0.1184], ["Mo", 0.6762, 0.1226, 0.0551], ["Te", 0.3454, 0.7919, 0.9922], ["Te", 0.346, 0.7927, 0.1193], ["Mo", 0.8403, 0.4556, 0.0568], ["Te", 0.5108, 0.1243, 0.9907], ["Te", 0.5109, 0.1255, 0.1189], ["Mo", 0.0099, 0.7935, 0.0559], ["Te", 0.6788, 0.457, 0.9904], ["Te", 0.6748, 0.4573, 0.1199], ["Mo", 0.0124, 0.2925, 0.0558], ["Te", 0.6774, 0.9576, 0.9904], ["Te", 0.6779, 0.9584, 0.1196], ["Si", 0.3994, 0.0158, 0.6102], ["O", 0.983, 0.6714, 0.4439], ["Si", 0.108, 0.3049, 0.2489], ["O", 0.6821, 0.851, 0.5538], ["O", 0.1002, 0.3398, 0.641], ["Si", 0.0896, 0.5911, 0.6677], ["O", 0.2048, 0.5278, 0.8398], ["O", 0.0992, 0.1953, 0.4752], ["O", 0.0343, 0.9374, 0.2998], ["Si", 0.0957, 0.5468, 0.8622], ["O", 0.7587, 0.4352, 0.8418], ["Si", 0.3207, 0.1387, 0.4664], ["O", 0.5229, 0.6702, 0.4026], ["Si", 0.1429, 0.8654, 0.6709], ["O", 0.6857, 0.4607, 0.5086], ["O", 0.8272, 0.2466, 0.7678], ["O", 0.2915, 0.4161, 0.449], ["Si", 0.9933, 0.711, 0.8328], ["O", 0.9043, 0.4653, 0.4943], ["O", 0.3301, 0.2054, 0.269], ["La", 0.5315, 0.8969, 0.5339], ["O", 0.0871, 0.5386, 0.6143], ["O", 0.4171, 0.0956, 0.4472], ["O", 0.9821, 0.4794, 0.7005], ["Si", 0.1121, 0.3329, 0.3447], ["Si", 0.0439, 0.9961, 0.6106], ["O", 0.0492, 0.9171, 0.6552], ["Si", 0.2014, 0.9441, 0.5357], ["O", 0.1684, 0.6583, 0.9], ["O", 0.7311, 0.2697, 0.5348], ["Si", 0.8198, 0.6463, 0.3307], ["O", 0.299, 0.9075, 0.2938], ["Si", 0.3051, 0.7065, 0.7329], ["O", 0.9727, 0.4631, 0.4043], ["O", 0.5576, 0.5754, 0.5241], ["O", 0.9805, 0.1654, 0.2475], ["O", 0.3095, 0.8423, 0.4554], ["O", 0.8974, 0.0075, 0.5095], ["O", 0.8574, 0.6564, 0.8062], ["Si", 0.5456, 0.2095, 0.6829], ["O", 0.8154, 0.0363, 0.8042], ["O", 0.2355, 0.6421, 0.6839], ["Si", 0.6612, 0.6908, 0.4004], ["O", 0.0637, 0.1175, 0.7955], ["Si", 0.2749, 0.4952, 0.7991], ["O", 0.1691, 0.2958, 0.2999], ["O", 0.3955, 0.4871, 0.8176], ["O", 0.2044, 0.728, 0.7632], ["O", 0.7073, 0.647, 0.4481], ["O", 0.933, 0.7582, 0.3636], ["O", 0.9402, 0.3206, 0.5814], ["O", 0.009, 0.9818, 0.39], ["La", 0.4405, 0.121, 0.2939], ["O", 0.6983, 0.6201, 0.877], ["O", 0.0863, 0.1966, 0.7072], ["O", 0.1987, 0.4824, 0.3532], ["O", 0.9832, 0.7336, 0.8888], ["O", 0.9886, 0.4054, 0.8785], ["Si", 0.8371, 0.2312, 0.5423], ["O", 0.1559, 0.7957, 0.5269], ["O", 0.4305, 0.8438, 0.7274], ["O", 0.744, 0.0778, 0.2647], ["Si", 0.8135, 0.9721, 0.5593], ["O", 0.1817, 0.912, 0.7251], ["La", 0.7957, 0.2444, 0.3929], ["O", 0.9001, 0.2243, 0.492], ["O", 0.69, 0.6234, 0.3561], ["Si", 0.0911, 0.4177, 0.5935], ["Si", 0.7264, 0.5463, 0.837], ["O", 0.9695, 0.3039, 0.3384], ["O", 0.6014, 0.6978, 0.7937], ["O", 0.7725, 0.0673, 0.7112], ["O", 0.1361, 0.1472, 0.6194], ["O", 0.0695, 0.7132, 0.6664], ["Si", 0.7499, 0.3783, 0.4938], ["O", 0.9064, 0.9306, 0.8555], ["La", 0.0255, 0.5179, 0.3157], ["Si", 0.8594, 0.0543, 0.2733], ["Si", 0.9242, 0.856, 0.26], ["Si", 0.9491, 0.1295, 0.4748], ["Si", 0.4761, 0.9795, 0.7533], ["O", 0.767, 0.8456, 0.3982], ["O", 0.8201, 0.7073, 0.5262], ["O", 0.8804, 0.0829, 0.423], ["O", 0.4701, 0.4907, 0.7311], ["Si", 0.995, 0.5487, 0.4502], ["La", 0.3167, 0.6189, 0.4075], ["O", 0.4894, 0.9599, 0.6035], ["O", 0.9984, 0.8496, 0.2136], ["Si", 0.2152, 0.8635, 0.7731], ["O", 0.1896, 0.4295, 0.5559], ["Si", 0.2047, 0.2719, 0.4329], ["O", 0.8316, 0.7162, 0.2797], ["O", 0.1959, 0.0024, 0.4843], ["O", 0.7824, 0.0906, 0.566], ["Si", 0.9456, 0.0652, 0.833], ["O", 0.3129, 0.3378, 0.6663], ["O", 0.5561, 0.9866, 0.4549], ["O", 0.6065, 0.0259, 0.7818], ["O", 0.7027, 0.3098, 0.4441], ["O", 0.1169, 0.2519, 0.3884], ["Si", 0.7553, 0.0919, 0.766], ["O", 0.2932, 0.2496, 0.7522], ["Si", 0.3968, 0.3462, 0.7135], ["La", 0.9448, 0.814, 0.4672], ["O", 0.2146, 0.7125, 0.3572], ["O", 0.3412, 0.0194, 0.5574], ["La", 0.3632, 0.4176, 0.529], ["Si", 0.6894, 0.5968, 0.505], ["O", 0.8465, 0.5338, 0.3254], ["La", 0.8242, 0.4275, 0.7671], ["O", 0.2703, 0.9286, 0.6401], ["Si", 0.1622, 0.2557, 0.6577], ["O", 0.9749, 0.1669, 0.8744], ["O", 0.9053, 0.9767, 0.6016], ["O", 0.1081, 0.8391, 0.8114], ["O", 0.4971, 0.3023, 0.7031], ["O", 0.0776, 0.417, 0.2495], ["O", 0.3629, 0.2392, 0.5081], ["O", 0.3361, 0.7228, 0.5258], ["Si", 0.4296, 0.9732, 0.4338], ["O", 0.5908, 0.1625, 0.2407], ["Si", 0.5243, 0.5498, 0.7841], ["O", 0.4055, 0.9489, 0.3765], ["O", 0.2758, 0.1927, 0.4222], ["Si", 0.2333, 0.739, 0.4975], ["O", 0.2063, 0.3127, 0.2085], ["O", 0.0213, 0.5932, 0.8257], ["O", 0.1685, 0.3629, 0.7759], ["Si", 0.8769, 0.984, 0.3825], ["La", 0.8651, 0.2496, 0.6747], ["La", 0.6976, 0.7976, 0.8611], ["O", 0.8363, 0.3303, 0.259], ["O", 0.8653, 0.0353, 0.3319], ["Si", 0.7127, 0.1931, 0.2712], ["O", 0.4762, 0.1586, 0.6318], ["Si", 0.0463, 0.8994, 0.3534], ["O", 0.4931, 0.085, 0.7158], ["O", 0.1775, 0.9132, 0.3693], ["O", 0.0915, 0.9513, 0.5649], ["O", 0.8418, 0.9242, 0.251], ["O", 0.6728, 0.1947, 0.3269], ["Si", 0.27, 0.8599, 0.3471], ["O", 0.3315, 0.6082, 0.7607], ["O", 0.1433, 0.6061, 0.4697], ["O", 0.6975, 0.2868, 0.6856], ["Si", 0.1524, 0.2283, 0.7601], ["O", 0.6151, 0.4906, 0.7962], ["O", 0.3604, 0.9581, 0.7887], ["H", 0.2589, 0.2789, 0.2194], ["H", 0.0878, 0.9085, 0.2135], ["H", 0.9135, 0.3374, 0.2453], ["H", 0.2759, 0.2267, 0.2867], ["H", 0.12, 0.69, 0.916], ["H", 0.9761, 0.8072, 0.8957], ["H", 0.9075, 0.3919, 0.8887], ["H", 0.9848, 0.25, 0.8705]]}, "definitions": "The barrier for holes is the channel's valence edge less the insulator's, and that for electrons is the insulator's conduction edge less the channel's. By our own rule, the glass's valence edge passes over one filled level for every 20 anions, which in oxides usually puts it 0.2 to 0.7 eV under the highest, and with nitrogen can put it further. Its conduction edge passes over up to as many empty levels that are spread over fewer than ten atoms.", "run_times": ["r²SCAN and HSE06 on the channel in our DFT code, 2 runs (3 to 12 atoms): 17 to 235 s each on 16 vCPUs (AMD EPYC, Intel Xeon).", "melt, quench and vibrations of the glass with PET-MAD, 6 runs (116 atoms): 2,178 to 2,872 s each on 4 vCPUs (AMD EPYC).", "r²SCAN relaxation of the glass in our DFT code, 6 runs (116 atoms): 149 to 492 s each on 16 vCPUs (AMD EPYC).", "levels of the glass in our DFT code, once with HSE06 and twice with dielectric-dependent PBE0, 6 runs (116 atoms): 288 to 485 s each on 16 vCPUs (AMD EPYC, Intel Xeon).", "melt and quench of the film with PET-MAD, 16 runs (157 atoms): 2,256 to 3,420 s each on 4 vCPUs (AMD EPYC).", "relaxation of the sheet on the film with PET-MAD and D3, 16 runs (193 atoms): 603 to 2,028 s each on 4 vCPUs (AMD EPYC).", "r²SCAN+rVV10 relaxation of the stack in our DFT code, 16 runs (193 atoms): 109 to 345 s each on 16 vCPUs (AMD EPYC, Intel Xeon)."]}